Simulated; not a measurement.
{"formula": "MgAg", "space_group": "Pm-3m", "property": "the elastic constants, and the bulk, shear and Young's moduli", "method": {"name": "small strains, starting from the crystal as relaxed in vdW-DF2", "program": "VASP 6.6.1", "run_in": "vdW-DF2", "as_run": ["VASP strained the relaxed crystal, in vdW-DF2."], "in_general": "The cell is strained slightly along each independent direction, its atoms are relaxed, and the elastic constants are read from the stresses, in the ground state's own method and magnetic order. The moduli are Hill's means for a dense polycrystal at 0 K. They say how a perfect crystal gives at first, and nothing of when it yields or breaks. Our DFT code, VASP or ABINIT gives the forces and stresses, and our own scripts fit the constants to them. Outside our DFT code they also relax the atoms, and they correct VASP's stress for its cutoff."}, "notes": ["VASP strained the relaxed crystal, in vdW-DF2."], "structure": {"cell": {"a": 3.407}, "sites": [["Mg", "1a", 0, 0, 0], ["Ag", "1b", 0.5, 0.5, 0.5]], "relaxed_in": "vdW-DF2", "starting_structure": "a measured one from the Crystallography Open Database"}, "values": {"bulk_modulus_in_GPa": 54, "shear_modulus_in_GPa": 21, "Young's_modulus_in_GPa": 57}, "notes_on_the_results": {"notes": ["Elastic constants in GPa (atoms relaxed under strains of about 2%): C₁₁ = 68.4, C₁₂ = 46.0, C₄₄ = 33.2.", "A polycrystal, by Hill's mean: bulk modulus 53.5 GPa, shear modulus 21.5 GPa, Young's modulus 56.9 GPa, Poisson's ratio 0.32."]}, "run_times": {"this_calculation": ["The learned potential PET-OMat, finite-difference Hessian to precondition DFT's relaxation, 2 runs (2 atoms): 1 s each on 4 vCPUs (Intel Xeon).", "VASP, vdW-DF2 relaxation in a fixed cell for the elastic constants, 2 runs (2 atoms, 24×24×24 k-mesh, 1 step): 3.2 to 3.6 min each on 16 vCPUs.", "Together these used 1.8 vCPU-hours."]}}